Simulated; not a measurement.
{"formula": "Rb3Ca2UTe6", "space_group": "C2/m", "property": "magnetic ground state among collinear orders", "method": {"name": "r²SCAN+rVV10", "program": "dft", "known_error": "On compounds of Ce, Yb and the actinides in our tests, it told rightly whether a magnet has a net moment or is an antiferromagnet in 29 of 41, and gave moments to 30 of 43 that have no magnetic order. Its competing phases and elements may have used any of our builds. Put on one zero, their energies agreed within 0.13 meV per atom in nine of ten, but about one magnetic run in fifty ended in another state."}, "notes": ["The moments are spins alone, and a site's is that within a sphere whose radius is about 0.4 of its atom's shortest bond.", "A label such as Te1 counts that element's sites, in the structure's order.", "The values with spin–orbit coupling rest on a further run, with no atom moved and the spins started along c. All the others leave it out. A small change in an actinide's spin doesn't show that the coupling matters little.", "A partly filled 5f shell has several states in r²SCAN, and a calculation can end in one that is up to 0.1 eV per atom above the lowest, with another gap and another ranking of the magnetic orders.", "The moments on uranium are the spins alone, without the orbital moment, which opposes the spin and is usually as large or larger. The real moments on uranium, and their order, may be quite different, or they may vanish.", "With moments on an open 5f shell, the gap in r²SCAN+rVV10 was typically one to two thirds of HSE06's in our tests, both without spin–orbit coupling, which may narrow them.", "With spin–orbit coupling a gap in r²SCAN+rVV10 is usually too narrow, so it needn't be nearer the real one than the gap without.", "The nearest spins form triangles, whose three spins can't all be opposed. So a non-collinear order, which this search leaves out, may be lower."], "caution": "Some of these results are doubtful; see the notes after them.", "structure": {"cell": {"a": 7.891, "b": 13.655, "c": 8.795, "beta": 107.34}, "sites": [["Rb", "2a", 0, 0, 0], ["Rb", "4g", 0, 0.327, 0], ["Ca", "4h", 0, 0.1658, 0.5], ["U", "2d", 0, 0.5, 0.5], ["Te", "4i", 0.253, 0, 0.7041], ["Te", "8j", 0.2252, 0.3417, 0.7013]], "relaxed_in": "r²SCAN+rVV10", "starting_structure": "a calculated one from the Alexandria database"}, "values": {"magnetic_order": "antiferromagnetic", "kind_of_order_is_decided_in_this_method": true, "net_moment_μB_per_formula_unit": 0.0, "site_moments_μB": {"U": [1.7, -1.7], "Te1": [0.07, -0.07], "Te2": [0.07, -0.07]}, "with_spin_orbit": {"sizes_of_spin_moments_μB": {"U": 1.52}}, "without_it_on_the_same_k_points": {"sizes_of_spin_moments_μB": {"U": 1.7}}, "list_of_orders": [{"order": "the ground state's order (spins opposed in all of the U–U pairs at 7.89 Å and all at 8.80 Å)", "energy_meV_per_magnetic_atom": -8.5}, {"order": "spins opposed in half of the U–U pairs at 7.89 Å and none at 8.80 Å", "energy_meV_per_magnetic_atom": -8.3}, {"order": "spins opposed in half of the U–U pairs at 7.89 Å and all at 8.80 Å", "energy_meV_per_magnetic_atom": -8.2}, {"order": "spins opposed in all of the U–U pairs at 7.89 Å and none at 8.80 Å", "energy_meV_per_magnetic_atom": -8.1}, {"order": "parallel spins", "energy_meV_per_magnetic_atom": 0}]}, "ground_state": {"method": "r²SCAN+rVV10", "program": "dft", "energy_above_hull_meV_per_atom": 0}, "notes_on_the_results": {"notes": ["By their coarse meshes of k-points, the list's energies can be several meV off.", "Spins are opposed in 2/3 of the U–U pairs at 7.89 Å and in all at 8.80 Å. With its spins parallel, the net moment is 1.00 μB per formula unit, which counts the spin outside the spheres too.", "This is the lowest state found from seven collinear starts. The list's distances and energies, per U, are from rougher runs with fewer k-points, on the structure relaxed from parallel spins. With the full k-points, and relaxed only where that promised a gain, this state lies 8.4 meV per U below parallel spins. Relaxing this order promised next to no gain, so its structure is the one to which the parallel start relaxed. The list leaves out further states, from −2.0 up.", "The ground state's band edges weren't searched for again with spin–orbit coupling, so its gap with that may be too wide."]}}